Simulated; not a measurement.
{"formula": "SnIrS3", "space_group": "P2_1/m", "property": "one free layer's structure and bands, and the energy to peel it off the crystal", "method": {"name": "r²SCAN+rVV10", "program": "dft", "known_error": "In our tests its exfoliation energies lay within the wide scatter of measurements for three crystals and 35% under the one measurement for a fourth, and of gapless layers only graphene has been compared, whose work function it put 0.3 eV too low."}, "notes": ["The layer's values leave out spin–orbit coupling.", "The shortest contact between the crystal's layers is S–S.", "The layer was relaxed with about 14 Å of vacuum between its images, keeping its symmetry, and wasn't tested for distortions or unstable vibrations. Its cell is converged to about 0.3% by its stress, with any steps made between relaxations in fixed cells.", "The space group and the ground state are the bulk crystal's, as are the sizes of the errors in the later notes, though their warnings about the method hold for the layer too."], "caution": "Some of these results are doubtful; see the notes after them.", "values": {"exfoliation_energy_meV_per_Å2": 21.8, "exfoliation_energy_meV_per_atom": 51, "exfoliation_energy_from_a_better_stacking_meV_per_Å2": 23.0, "layer_band_gap_eV": 0.0, "layer_states_at_fermi_level_per_eV_per_atom": 0.27, "layer_band_overlap_eV": 0.25, "layer_work_function_eV": 5.56, "layer_magnetic_order": "none", "layer_thickness_between_outermost_nuclei_Å": 5.9, "layer_strain_when_freed_percent": {"least": -0.4, "greatest": -0.2}, "layer_spacing_in_the_crystal_Å": 8.63, "shortest_contact_between_layers_Å": 3.58}, "structure": {"free_layer": {"layer_group_in_its_standard_setting": "p2_1/m11", "cell": {"a": 3.643, "b": 6.372, "gamma": 90.0}, "columns": ["element", "x", "y", "height_Å"], "atoms": [["Sn", 0.25, 0.93, -1.751], ["Sn", 0.75, 0.07, 1.751], ["Ir", 0.75, 0.4278, -1.51], ["Ir", 0.25, 0.5722, 1.51], ["S", 0.75, 0.1288, -2.952], ["S", 0.25, 0.5694, -2.768], ["S", 0.25, 0.3021, -0.159], ["S", 0.75, 0.6979, 0.159], ["S", 0.75, 0.4306, 2.768], ["S", 0.25, 0.8712, 2.952]], "relaxed_in": "r²SCAN+rVV10"}, "bulk_crystal": {"cell": {"a": 6.396, "b": 3.649, "c": 8.635, "beta": 91.84}, "sites": [["Sn", "2e", 0.0813, 0.25, 0.2036], ["Ir", "2e", 0.4193, 0.25, 0.8257], ["S", "2e", 0.1149, 0.25, 0.6598], ["S", "2e", 0.4474, 0.25, 0.3202], ["S", "2e", 0.6986, 0.25, 0.0176]], "relaxed_in": "r²SCAN+rVV10", "starting_structure": "a calculated one from the Alexandria database"}}, "ground_state": {"method": "r²SCAN+rVV10", "program": "dft", "energy_above_hull_meV_per_atom": 120, "magnetic_order": "none"}, "notes_on_the_results": {"notes": ["By an estimate from runs of rigid layers, the crystal would gain 1.2 meV/Å² by sliding its layers to another stacking.", "The layer's bands overlap only slightly, and the method makes gaps too narrow, so the real layer may have one."]}, "run_times": {"this_property": ["r²SCAN+rVV10 single point, 12 runs (10 atoms): from 7 s (135 k-points, cell with vacuum) to 29 s (1,080 k-points) on 16 vCPUs (AMD EPYC), summing to 3.8 min.", "r²SCAN+rVV10 relaxation in a fixed cell, 4 runs (10 atoms, 135 k-points, cell with vacuum): from 13 s (5 steps) to 16 s (6 steps) on 16 vCPUs (AMD EPYC), summing to 60 s.", "r²SCAN+rVV10 single point with band energies, 2 runs (10 atoms, 135 k-points, cell with vacuum): 11 s (bands at 40 k-points) and 15 s (bands at 144 k-points) on 16 vCPUs (AMD EPYC).", "Together these used 84 vCPU-minutes."]}}